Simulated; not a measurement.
{"formula": "Cu5Sn2Te7", "space_group": "C2", "property": "plasma frequency and Fermi velocity", "method": {"name": "r²SCAN+rVV10", "program": "The DFT code and BoltzTraP2 26.3.1", "known_error": "In our tests on 28 metals, its plasma frequencies missed the measured ones by 13% in the median and were mostly too high, most of all in the magnets Fe and FeSn, at 1.7 and 2.6 times the measured."}, "notes": ["BoltzTraP2 interpolated the bands from 431 irreducible k-points. The sums over the Fermi surface are at 300 K, without spin–orbit coupling. The plasma frequency is Drude's, unscreened. All electrons are taken to have one mean free path λ, which isn't calculated. Correlations that make electrons heavier are left out."], "values": {"plasma_frequency_eV": 2.34, "rms_fermi_velocity_1e5_m_per_s": 4.6, "resistivity_times_mean_free_path_1e-16_ohm_m2": 43.9, "lowest_plasma_frequency_eV": 2.08, "highest_plasma_frequency_eV": 2.47, "resistivity_times_mean_free_path_along_best_axis_1e-16_ohm_m2": 39.4, "resistivity_times_mean_free_path_along_worst_axis_1e-16_ohm_m2": 53.9}, "structure": {"cell": {"a": 13.514, "b": 6.038, "c": 9.554, "beta": 98.12}, "sites": [["Cu", "2a", 0, 0, 0], ["Cu", "4c", 0.1458, 0.0044, 0.4257], ["Cu", "4c", 0.2145, 0.5006, 0.1419], ["Sn", "4c", 0.0739, 0.4892, 0.7233], ["Te", "2b", 0, 0.7851, 0.5], ["Te", "4c", 0.0832, 0.2317, 0.2074], ["Te", "4c", 0.1482, 0.7694, 0.9451], ["Te", "4c", 0.2249, 0.2293, 0.6378]], "relaxed_in": "r²SCAN+rVV10", "starting_structure": "a calculated one from the Materials Project"}, "ground_state": {"method": "r²SCAN+rVV10", "program": "dft", "energy_above_hull_meV_per_atom": 0, "magnetic_order": "none"}, "notes_on_the_results": {"notes": ["The plasma frequency is 2.47 eV along b, 2.45 at 23° from the normal to the bc plane and 2.08 at 23° from c, with a root mean square of 2.34.", "The resistivity times λ is 39.4 × 10⁻¹⁶ Ω m² along b, 41.0 at 18° from the normal to the bc plane and 53.9 at 18° from c, with a harmonic mean of 43.9."]}, "run_times": {"this_property": ["r²SCAN+rVV10 single point with band energies, 5 runs (14 atoms, 120 k-points): from 33 s (bands at 58 k-points) to 1.7 min (bands at 431 k-points) on 16 vCPUs (AMD EPYC), summing to 6.0 min.", "BoltzTraP2, band interpolation and Boltzmann transport, 3 runs (14 atoms, 4 bands): from 2 s (58 irreducible k-points) to 3 s (431 irreducible k-points) on 4 vCPUs (Intel Xeon), summing to 7 s.", "Together these used 97 vCPU-minutes."]}}